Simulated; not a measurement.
{"formula": "V4MoRu3", "space_group": "Pmmm", "property": "orbital make-up of the electronic states", "method": {"name": "r²SCAN, with Löwdin's projections of the states", "program": "our DFT code", "known_error": "In our tests on 61 crystals, our DFT code and VASP agreed within 0.05 eV on a centre and 1 point on a share nine times in ten, but another choice of orbitals often changes a share by 10 to 60% of itself, and typically moves a centre by 0.1 eV, or by 0.3 for an early metal's d and 0.7 for a metal's p."}, "notes": ["Our DFT code projects the states on free atoms' orbitals, made orthogonal by Löwdin's method, and our own script averages over energy, so counts and shares are approximate.", "A shell's centre is the mean energy of the middle 80% of its filled states, over all its element's atoms, and its marks are the means around their 10% and 90% points. Its count includes its share of the bonds, so a formally empty shell has one too.", "Energies are from the Fermi level, and states are counted down to −12 eV, or −17 for V 3d and Mo 4d. A shell may have gaps between its marks, so its centre is a mean and needn't be a level. Weight in a distant band can pull a mark far out, and the centre too.", "Densities of states are of both spins, and are converged to about 5%, except beside narrow peaks and in dips. Those at the Fermi level are averaged over about 0.1 eV, so beside a steep edge they take in its tail.", "The rest of the states lies in shells that aren't named, such as most elements' outer s, or in no orbital, as between the atoms. Most metals' empty p shells aren't projected on, so their neighbours' counts and shares take in part of that weight."], "caution": "The crystal's structure or ground state is in some doubt; see the notes after the results.", "structure": {"cell": {"a": 3.007, "b": 4.25, "c": 8.503}, "sites": [["V", "1a", 0, 0, 0], ["V", "1c", 0, 0, 0.5], ["V", "2r", 0, 0.5, 0.2467], ["Mo", "1f", 0.5, 0.5, 0], ["Ru", "1h", 0.5, 0.5, 0.5], ["Ru", "2s", 0.5, 0, 0.2557]], "relaxed_in": "r²SCAN", "starting_structure": "a calculated one from the Alexandria database"}, "values": {"filled_shells": {"V 3d": {"electrons_per_atom": 3.8, "centre_eV": -2.64, "lower_mark_eV": -4.8, "upper_mark_eV": -0.6}, "Mo 4d": {"electrons_per_atom": 5.4, "centre_eV": -2.8, "lower_mark_eV": -4.7, "upper_mark_eV": -1.1}, "Ru 4d": {"electrons_per_atom": 7.3, "centre_eV": -3.52, "lower_mark_eV": -5.1, "upper_mark_eV": -1.7}}, "states_at_the_fermi_level_per_eV_per_atom": 0.9, "mean_states_per_eV_per_atom_in_ranges_from_the_fermi_level": {"−1.5 to 0 eV": 0.61, "−0.3 to 0 eV": 0.69, "0 to 0.3 eV": 1.07, "0 to 1.5 eV": 1.62}, "shares_at_the_fermi_level_percent": {"V 3d": 71, "Ru 4d": 21, "Mo 4d": 3, "the rest": 6}, "states_at_the_fermi_level_per_eV_per_atom_of_its_element": {"V 3d": 1.28, "Mo 4d": 0.21, "Ru 4d": 0.49}}, "ground_state": {"method": "r²SCAN", "program": "our DFT code", "energy_above_hull_meV_per_atom": 8, "magnetic_order": "ferromagnetic"}, "notes_on_the_results": {"notes": ["Within 1.5 eV of the Fermi level the density of states, per eV and atom and averaged over about 0.1 eV, is highest (2.15) at +0.70 eV. Within 1.5 eV of the Fermi level it is lowest (0.35) at −0.55 eV.", "The remaining notes are on the crystal's structure and ground state.", "DFT often gives a metal weak moments that the real one lacks, so this one's may not be real."]}, "run_times": {"this_property": ["Our DFT code, r²SCAN single point with density of states (8 atoms, 384 k-points, 2,816-point k-mesh for the density of states, spin-polarised): 2.0 min on 16 vCPUs (AMD EPYC)."]}}